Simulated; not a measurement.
{"formula": "Pd3Sn", "space_group": "Pm-3m", "property": "vacancy", "of": {"defect": "Pd vacancy", "charge": 0}, "method": {"name": "r²SCAN supercell, relaxed in a fixed cell", "program": "dft", "known_error": "In 25 pure metals the vacancy's energy was 0.3 eV from the measured one on average and up to 1.1 eV off; no alloy or metallic compound was checked, and of magnetic compounds only two oxides, whose O vacancies were 0.3 and 0.9 eV too high."}, "notes": ["It is in a supercell of 48 atoms that repeats every 9.8 Å.", "In the compound the chemical potential of Pd is at most its element's, and wherever it is lower, the vacancy costs less by as much.", "The values leave out spin–orbit coupling."], "caution": "The crystal's structure or ground state is in some doubt; see the notes after the results.", "values": {"formation_energy_with_its_atom_put_in_its_element_eV": 1.24, "the_same_with_no_atom_moved_eV": 1.31, "element_as": "fcc Pd (space group Fm-3m, ferromagnetic in r²SCAN, unlike the real metal; the moments lower it by about 10 meV per atom)", "change_of_net_moment_muB": 0.0}, "structure": {"cell": {"a": 4.002}, "sites": [["Pd", "3c", 0, 0.5, 0.5], ["Sn", "1a", 0, 0, 0]], "relaxed_in": "r²SCAN", "starting_structure": "a measured one from the Crystallography Open Database"}, "ground_state": {"method": "r²SCAN", "program": "dft", "energy_above_hull_meV_per_atom": 0, "magnetic_order": "none"}, "notes_on_the_results": {"notes": ["Relaxing moves the nearest atoms: 8 Pd by 0.04 Å inwards on average; 4 Sn by 0.03 Å inwards on average.", "A learned potential (PET-OMat) gave DFT its first guess, and found no other low minimum by pushing the atoms around this vacancy.", "The remaining notes are on the crystal's structure and ground state.", "Learned potentials relaxed some other structures of this formula and put them higher, and DFT didn't calculate them, so one may still be lower.", "Spin–orbit coupling takes the ground state's density of states at the Fermi level from 0.21 to 0.16 per eV per atom."]}, "run_times": {"this_property": ["The learned potential PET-OMat, relaxations of a supercell with a vacancy (47 atoms, 1 defect position): 19 s on 16 vCPUs (Intel Xeon).", "r²SCAN relaxation in a fixed cell, 2 runs (3×3×3 k-mesh): 2.7 min (47 atoms, 3 steps) and 3.1 min (48 atoms, 4 steps) on 16 vCPUs (AMD EPYC).", "r²SCAN single point, 4 runs (47 atoms): from 51 s (3×3×3 k-mesh) to 9.9 min (192 k-points) on 16 vCPUs (AMD EPYC), summing to 16 min.", "r²SCAN single point, 2 runs (4 atoms): 6 s (324 k-points) and 27 s (2,304 k-points) on 4 vCPUs (AMD EPYC).", "Together these used 5.9 vCPU-hours.", "Its runs, timed or not, include those on the perfect crystal, but not any shared ones behind its element's energy."]}}